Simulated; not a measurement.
{"formula": "KSrVO4", "space_group": "P2_12_12_1", "property": "phonon spectrum", "method": {"name": "harmonic phonons by finite displacements in r²SCAN", "program": "The DFT code for the forces and phonopy 4.13 for the interpolation, with our own scripts for the force constants and sums", "known_error": "In our tests of r²SCAN on insulators without moments, the highest optical frequency at Γ, without any longitudinal shift, was typically 1.3% from the measured one (91 crystals) and the entropy at 298 K 1.2% (62), with nine in ten within about 6 and 4%, but one soft polar mode was 30% too low."}, "notes": ["The force constants are from frozen waves at 8 distinct wavevectors, on a superlattice that is at least 11 Å across.", "The LO–TO splitting is from Born charges and ε∞ found by perturbation theory with r²SCAN.", "The optical frequencies at Γ are without the shift of the longitudinal modes.", "The sums over the modes are given whether or not the crystal survives to each temperature, and leave out anharmonicity and thermal expansion.", "An instability between the calculated wavevectors could be missed, as could a weak one to a uniform strain.", "The Debye temperature is that of a Debye spectrum with the same mean frequency, and can lie far from the usual one, which rests on the sound waves.", "The dispersion's lines are in the reciprocal axes of the conventional cell, and run from Γ up to the wave that doubles the primitive cell. A point with * is interpolated, which is least sure for the lowest branches, and can make a real mode imaginary. At ζ = 0 the longitudinal modes have their shift for that direction.", "Wavevectors q are in the reciprocal axes of the conventional cell.", "The remaining notes are on the crystal's structure and ground state.", "In a chromate or an alkali metal's vanadate, the gap in r²SCAN can be too wide, as four were by 15 to 23% in our tests."], "values": {"has_imaginary_modes": false, "highest_frequency_cm-1": 918, "optical_frequencies_at_gamma_cm-1": [71, 75, 85, 87, 94, 97, 105, 106, 108, 111, 111, 113, 118, 122, 124, 126, 128, 128, 131, 134, 136, 141, 142, 144, 144, 149, 151, 159, 160, 163, 168, 171, 173, 173, 177, 179, 185, 186, 189, 192, 193, 199, 200, 201, 203, 315, 324, 328, 334, 336, 348, 354, 356, 359, 365, 369, 379, 384, 386, 392, 394, 399, 403, 406, 418, 799, 803, 805, 805, 809, 819, 823, 834, 846, 858, 867, 867, 872, 879, 881, 907], "highest_longitudinal_frequency_at_gamma_cm-1": 918, "frequencies_at_zone_boundary_cm-1": {"q = (0, 0, 1/2)": [45, 45, 48, 48, 87, 87, 97, 97, 107, 107, 109, 109, 114, 114, 115, 115, 119, 119, 122, 122, 131, 131, 136, 136, 138, 138, 148, 148, 151, 151, 158, 158, 159, 159, 165, 165, 173, 173, 183, 183, 188, 188, 196, 196, 199, 199, 234, 234, 320, 320, 337, 337, 343, 343, 350, 350, 363, 363, 376, 376, 384, 384, 392, 392, 404, 404, 411, 411, 805, 805, 807, 807, 812, 812, 838, 838, 867, 867, 867, 867, 877, 877, 911, 911], "q = (0, 1/2, 0)": [59, 59, 64, 64, 82, 82, 96, 96, 103, 103, 108, 108, 110, 110, 115, 115, 127, 127, 130, 130, 131, 131, 139, 139, 148, 148, 152, 152, 156, 156, 160, 160, 163, 163, 169, 169, 178, 178, 181, 181, 184, 184, 190, 190, 193, 193, 216, 216, 321, 321, 330, 330, 342, 342, 353, 353, 362, 362, 375, 375, 386, 386, 393, 393, 400, 400, 404, 404, 801, 801, 805, 805, 812, 812, 846, 846, 861, 861, 868, 868, 887, 887, 903, 903], "q = (1/2, 0, 1/2)": [66, 66, 76, 76, 84, 84, 97, 97, 98, 98, 104, 104, 115, 115, 118, 118, 122, 122, 128, 128, 134, 134, 141, 141, 142, 142, 154, 154, 155, 155, 169, 169, 176, 176, 181, 181, 185, 185, 188, 188, 192, 192, 194, 194, 202, 202, 205, 205, 322, 322, 328, 328, 338, 338, 339, 339, 366, 366, 370, 370, 382, 382, 401, 401, 405, 405, 409, 409, 801, 801, 811, 811, 832, 832, 843, 843, 849, 849, 867, 867, 872, 872, 917, 917], "q = (1/2, 0, 0)": [66, 66, 75, 75, 95, 95, 98, 98, 106, 106, 106, 106, 113, 113, 121, 121, 125, 125, 127, 127, 129, 129, 137, 137, 144, 144, 152, 152, 154, 154, 171, 171, 173, 173, 178, 178, 184, 184, 190, 190, 192, 192, 196, 196, 198, 198, 201, 201, 326, 326, 333, 333, 336, 336, 341, 341, 363, 363, 371, 371, 382, 382, 396, 396, 401, 401, 411, 411, 803, 803, 816, 816, 829, 829, 842, 842, 848, 848, 867, 867, 872, 872, 917, 917], "q = (0, 1/2, 1/2)": [72, 72, 75, 75, 77, 77, 88, 88, 102, 102, 110, 110, 119, 119, 121, 121, 128, 128, 128, 128, 132, 132, 142, 142, 145, 145, 153, 153, 157, 157, 159, 159, 163, 163, 170, 170, 171, 171, 174, 174, 183, 183, 187, 187, 203, 203, 205, 205, 327, 327, 330, 330, 342, 342, 355, 355, 357, 357, 375, 375, 389, 389, 390, 390, 397, 397, 404, 404, 805, 805, 805, 805, 813, 813, 842, 842, 866, 866, 867, 867, 890, 890, 899, 899], "q = (1/2, 1/2, 1/2)": [84, 84, 84, 84, 97, 97, 97, 97, 107, 107, 107, 107, 115, 115, 115, 115, 126, 126, 126, 126, 142, 142, 142, 142, 157, 157, 157, 157, 163, 163, 163, 163, 171, 171, 171, 171, 181, 181, 181, 181, 188, 188, 188, 188, 199, 199, 199, 199, 328, 328, 328, 328, 340, 340, 340, 340, 369, 369, 369, 369, 389, 389, 389, 389, 398, 398, 398, 398, 805, 805, 805, 805, 835, 835, 835, 835, 864, 864, 864, 864, 894, 894, 894, 894], "q = (1/2, 1/2, 0)": [86, 86, 86, 86, 100, 100, 101, 101, 110, 110, 110, 110, 113, 113, 119, 119, 133, 133, 135, 135, 140, 140, 141, 141, 150, 150, 154, 154, 161, 161, 164, 164, 170, 170, 172, 172, 174, 174, 177, 177, 191, 191, 192, 192, 196, 196, 197, 197, 333, 333, 335, 335, 341, 341, 342, 342, 362, 362, 371, 371, 384, 384, 388, 388, 393, 393, 400, 400, 802, 802, 808, 808, 838, 838, 839, 839, 863, 863, 867, 867, 884, 884, 900, 900]}, "dispersion_cm-1": {"(ζ, 0, 0)": {"ζ = 0": [0, 0, 0, 71, 75, 85, 87, 94, 97, 106, 108, 109, 111, 112, 113, 118, 122, 124, 127, 128, 129, 131, 135, 136, 141, 142, 144, 144, 149, 155, 160, 163, 167, 170, 171, 173, 177, 179, 185, 186, 189, 191, 193, 199, 200, 200, 201, 243, 315, 324, 328, 334, 336, 348, 354, 356, 359, 367, 369, 379, 384, 386, 392, 394, 400, 403, 406, 418, 799, 803, 805, 809, 819, 823, 834, 846, 858, 859, 867, 872, 879, 881, 907, 917], "ζ = 1/4*": [36, 45, 64, 78, 88, 92, 94, 97, 99, 103, 108, 110, 111, 116, 118, 119, 120, 122, 123, 125, 130, 133, 136, 142, 143, 147, 150, 151, 152, 160, 162, 164, 165, 168, 171, 176, 176, 180, 183, 186, 189, 191, 194, 197, 199, 199, 203, 230, 322, 325, 329, 336, 337, 343, 347, 348, 362, 366, 367, 377, 380, 386, 394, 396, 399, 401, 404, 418, 800, 803, 812, 816, 819, 828, 834, 849, 849, 861, 867, 871, 871, 875, 911, 918], "ζ = 1/2": [66, 66, 75, 75, 95, 95, 98, 98, 106, 106, 106, 106, 113, 113, 121, 121, 125, 125, 127, 127, 129, 129, 137, 137, 144, 144, 152, 152, 154, 154, 171, 171, 173, 173, 178, 178, 184, 184, 190, 190, 192, 192, 196, 196, 198, 198, 201, 201, 326, 326, 333, 333, 336, 336, 341, 341, 363, 363, 371, 371, 382, 382, 396, 396, 401, 401, 411, 411, 803, 803, 816, 816, 829, 829, 842, 842, 848, 848, 867, 867, 872, 872, 917, 917]}, "(0, ζ, 0)": {"ζ = 0": [0, 0, 0, 71, 75, 85, 87, 94, 97, 105, 106, 108, 111, 111, 114, 118, 122, 124, 126, 128, 128, 131, 134, 136, 142, 142, 144, 144, 149, 151, 159, 160, 163, 168, 171, 173, 177, 179, 181, 185, 188, 192, 193, 194, 199, 201, 203, 249, 315, 324, 328, 334, 336, 348, 354, 356, 359, 365, 373, 379, 384, 386, 392, 397, 399, 403, 410, 418, 799, 803, 805, 805, 809, 819, 834, 846, 858, 860, 867, 867, 879, 881, 906, 918], "ζ = 1/4*": [32, 34, 60, 75, 76, 77, 91, 97, 101, 101, 108, 110, 110, 112, 112, 117, 121, 123, 129, 130, 130, 131, 136, 142, 146, 147, 148, 149, 149, 152, 158, 160, 163, 167, 169, 175, 176, 178, 180, 181, 184, 186, 191, 195, 196, 197, 206, 239, 317, 324, 328, 331, 344, 345, 347, 359, 360, 362, 372, 380, 383, 387, 394, 395, 396, 401, 407, 413, 799, 802, 805, 805, 810, 816, 836, 855, 855, 861, 867, 868, 881, 888, 900, 914], "ζ = 1/2": [59, 59, 64, 64, 82, 82, 96, 96, 103, 103, 108, 108, 110, 110, 115, 115, 127, 127, 130, 130, 131, 131, 139, 139, 148, 148, 152, 152, 156, 156, 160, 160, 163, 163, 169, 169, 178, 178, 181, 181, 184, 184, 190, 190, 193, 193, 216, 216, 321, 321, 330, 330, 342, 342, 353, 353, 362, 362, 375, 375, 386, 386, 393, 393, 400, 400, 404, 404, 801, 801, 805, 805, 812, 812, 846, 846, 861, 861, 868, 868, 887, 887, 903, 903]}, "(0, 0, ζ)": {"ζ = 0": [0, 0, 0, 71, 76, 85, 87, 94, 97, 105, 106, 108, 111, 111, 113, 118, 122, 124, 126, 128, 131, 131, 134, 136, 141, 142, 144, 147, 149, 151, 159, 160, 167, 168, 171, 173, 173, 179, 185, 186, 189, 192, 193, 199, 199, 200, 203, 251, 315, 324, 328, 334, 336, 348, 354, 356, 359, 365, 369, 379, 384, 386, 394, 395, 399, 403, 406, 420, 799, 805, 805, 809, 809, 823, 834, 841, 858, 867, 867, 872, 879, 881, 907, 913], "ζ = 1/4*": [24, 25, 46, 64, 66, 89, 94, 99, 102, 105, 109, 110, 112, 112, 114, 119, 122, 122, 122, 126, 129, 129, 135, 138, 139, 144, 146, 149, 149, 150, 156, 157, 164, 165, 168, 168, 174, 180, 182, 184, 187, 190, 194, 198, 199, 200, 215, 246, 317, 322, 331, 337, 338, 347, 353, 353, 360, 365, 372, 378, 384, 385, 392, 393, 403, 403, 405, 417, 801, 805, 806, 808, 809, 819, 836, 840, 861, 867, 867, 871, 879, 879, 908, 912], "ζ = 1/2": [45, 45, 48, 48, 87, 87, 97, 97, 107, 107, 109, 109, 114, 114, 115, 115, 119, 119, 122, 122, 131, 131, 136, 136, 138, 138, 148, 148, 151, 151, 158, 158, 159, 159, 165, 165, 173, 173, 183, 183, 188, 188, 196, 196, 199, 199, 234, 234, 320, 320, 337, 337, 343, 343, 350, 350, 363, 363, 376, 376, 384, 384, 392, 392, 404, 404, 411, 411, 805, 805, 807, 807, 812, 812, 838, 838, 867, 867, 867, 867, 877, 877, 911, 911]}}, "density_of_states": {"bin_width_cm-1": 50, "percent_of_modes": [1, 9, 22, 23, 2, 0, 9, 12, 3, 0, 0, 0, 0, 0, 0, 0, 9, 8, 2]}, "mean_frequency_cm-1": 330, "mean_frequency_by_element_cm-1": {"K": 136, "Sr": 132, "V": 429, "O": 403}, "debye_temperature_of_the_mean_frequency_K": 633, "widest_gap_cm-1": 379, "branch_groups": [{"branches": 48, "range_cm-1": [0, 251], "kinetic_energy_percent": {"O": 39, "K": 25, "Sr": 25, "V": 11}}, {"branches": 20, "range_cm-1": [315, 420], "kinetic_energy_percent": {"O": 86, "V": 13}}, {"branches": 16, "range_cm-1": [799, 918], "kinetic_energy_percent": {"O": 75, "V": 25}}], "zero_point_energy_meV_per_atom": 61.3, "vibrational_free_energy_meV_per_atom": {"50 K": 61, "100 K": 59, "200 K": 46, "298 K": 25, "600 K": -78, "1000 K": -268}, "vibrational_entropy_J_per_K_mol_atoms": {"50 K": 2.0, "100 K": 7.4, "200 K": 17.1, "298 K": 24.4, "600 K": 39.5, "1000 K": 51.6}, "isochoric_heat_capacity_J_per_K_mol_atoms": {"50 K": 4.7, "100 K": 11.0, "200 K": 16.8, "298 K": 19.7, "600 K": 23.1, "1000 K": 24.2}, "isochoric_specific_heat_at_298_K_J_per_g_K": 0.569, "mean_on_site_force_constant_N_per_m": {"K": 47, "Sr": 104, "V": 840, "O": 225}, "rms_displacement_along_one_axis_at_298_K_Å": {"K": 0.117, "Sr": 0.089, "V": 0.078, "O": 0.114}, "rms_displacement_along_one_axis_at_0_K_Å": {"K": 0.059, "Sr": 0.041, "V": 0.039, "O": 0.066}, "rms_displacement_by_axis_at_298_K_Å": {"K": {"a": 0.122, "b": 0.104, "c": 0.125}, "Sr": {"a": 0.094, "b": 0.086, "c": 0.087}, "V": {"a": 0.077, "b": 0.079, "c": 0.077}, "O": {"a": 0.115, "b": 0.112, "c": 0.114}}}, "structure": {"cell": {"a": 5.829, "b": 7.445, "c": 9.942}, "sites": [["K", "4a", 0.0165, 0.0926, 0.4224], ["Sr", "4a", 0.0208, 0.2505, 0.8013], ["V", "4a", 0.0157, 0.5253, 0.4161], ["O", "4a", 0.0066, 0.4299, 0.5732], ["O", "4a", 0.0684, 0.7477, 0.4367], ["O", "4a", 0.2362, 0.9843, 0.1687], ["O", "4a", 0.2439, 0.443, 0.3276]], "relaxed_in": "r²SCAN", "starting_structure": "a measured one from the Crystallography Open Database"}, "ground_state": {"method": "r²SCAN", "program": "dft", "energy_above_hull_meV_per_atom": 0, "magnetic_order": "none"}, "notes_on_the_results": {"notes": ["The zone's boundary is listed only where a wave doubles the cell. The softest mode there has 36% of its kinetic energy on Sr, 29% on O, 20% on V and 15% on K, and moves the atoms mostly along a. O moves furthest."]}, "run_times": {"this_property": ["r²SCAN single point (28 atoms, 32 k-points): 60 s on 4 vCPUs (Intel Xeon).", "r²SCAN single point, 189 runs: from 10 s (28 atoms, 32 k-points) to 71 s (56 atoms, 16 k-points) on 16 vCPUs, summing to 95 min.", "r²SCAN DFPT permittivity and Born charges with their ground state (28 atoms, 24 k-points, further k-points of its own for the field's response): 14 s on 16 vCPUs (AMD EPYC).", "phonopy, phonon spectrum and thermal properties from given force constants (28 atoms): 4 s on 4 vCPUs (AMD EPYC).", "phonopy, phonon density of states from given force constants (28 atoms): 2 s on 4 vCPUs (AMD EPYC).", "phonopy, phonon dispersion from given force constants (28 atoms): 1 s on 4 vCPUs (AMD EPYC).", "Together these used 25 vCPU-hours."]}}